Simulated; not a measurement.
{"formula": "C18H16BrNO4", "space_group": "P2_1", "property": "Bader charges", "method": {"name": "r²SCAN+rVV10, with Bader's analysis of the density", "program": "our DFT code", "known_error": "In our tests on over 100 crystals, our DFT code's and VASP's mean charges of an element differed by 0.01 e in the median, and by about 0.3 e at most, in perchlorates, where our DFT code's match a calculation with all the electrons."}, "notes": ["Sites are numbered by element in the order of the structure's list, and are given only where an element's atoms differ by 0.05 e or more.", "A Bader charge is not an oxidation state: in a salt it's usually smaller, and in an alloy it also counts how the atoms share the space.", "Our own script averages the atoms' charges, and gives any maximum of the density on a bond between two like atoms of a non-metal or metalloid to those atoms.", "The remaining notes are on the crystal's structure and ground state.", "In a crystal of molecules, the gap in r²SCAN+rVV10 was typically 35 to 45% narrower than by G₀W₀ in our tests."], "values": {"mean_charges_e": {"C": 0.25, "H": 0.11, "O": -1.2, "N": -1.3, "Br": -0.06}, "charges_of_unlike_sites_e": {"C1": 1.64, "C2": -0.01, "C3": 0.39, "C4": 0.57, "C5": -0.02, "C6": -0.03, "C7": 1.52, "C8": -0.02, "C9": -0.04, "C10": 0.36, "C11": -0.05, "C12": -0.05, "C13": 0.0, "C14": -0.08, "C15": -0.04, "C16": 0.36, "C17": -0.04, "C18": -0.04, "H1": 0.07, "H2": 0.63, "H3": 0.1, "H4": 0.08, "H5": 0.07, "H6": 0.08, "H7": 0.08, "H8": 0.05, "H9": 0.08, "H10": 0.05, "H11": 0.06, "H12": 0.07, "H13": 0.09, "H14": 0.1, "H15": 0.06, "H16": 0.06, "O1": -1.15, "O2": -1.15, "O3": -1.24, "O4": -1.24}, "mean_basin_volumes_Å3": {"C": 9.7, "H": 6.2, "O": 16.8, "N": 11.1, "Br": 34.6}}, "structure": {"cell": {"a": 9.387, "b": 8.176, "c": 10.478, "beta": 94.74}, "sites": [["C", "2a", 0.0119, -0.0255, 0.2913], ["C", "2a", 0.0276, 0.5248, 0.8448], ["C", "2a", 0.0563, 0.5, 0.4958], ["C", "2a", 0.1008, 0.0753, 0.0842], ["C", "2a", 0.1527, 0.362, 0.1843], ["C", "2a", 0.1924, 0.2077, 0.1485], ["C", "2a", 0.2098, 0.9367, 0.0736], ["C", "2a", 0.259, 0.47, 0.2328], ["C", "2a", 0.2583, 0.1662, 0.6916], ["C", "2a", 0.3351, 0.155, 0.1607], ["C", "2a", 0.3176, 0.1681, 0.5739], ["C", "2a", 0.3294, 0.2413, 0.7972], ["C", "2a", 0.4002, 0.4189, 0.2474], ["C", "2a", 0.4396, 0.2612, 0.2129], ["C", "2a", 0.4484, 0.2451, 0.5639], ["C", "2a", 0.4689, 0.8976, 0.0942], ["C", "2a", 0.4601, 0.3192, 0.7871], ["C", "2a", 0.4803, 0.8204, 0.3301], ["H", "2a", 0.0488, -0.0532, 0.5282], ["H", "2a", 0.0295, 0.6877, 0.0417], ["H", "2a", 0.042, 0.4005, 0.1709], ["H", "2a", 0.079, 0.4201, 0.8949], ["H", "2a", 0.1396, 0.4113, 0.4799], ["H", "2a", 0.1041, 0.6252, 0.8491], ["H", "2a", 0.0717, 0.6109, 0.4413], ["H", "2a", 0.1572, 0.1059, 0.7026], ["H", "2a", 0.2324, 0.5938, 0.2592], ["H", "2a", 0.2634, 0.1086, 0.4909], ["H", "2a", 0.282, 0.2394, 0.8883], ["H", "2a", 0.3776, 0.8784, 0.339], ["H", "2a", 0.4321, 0.8028, 0.0256], ["H", "2a", 0.4825, 0.5008, 0.2873], ["H", "2a", 0.4547, 0.474, 0.9519], ["H", "2a", 0.4966, 0.2452, 0.4735], ["O", "2a", 0.0549, 0.1168, 0.9557], ["O", "2a", 0.072, 0.5471, 0.6289], ["O", "2a", 0.1077, 0.8796, 0.3238], ["O", "2a", 0.1842, 0.8001, 0.0301], ["N", "2a", 0.3426, 0.9938, 0.1133], ["Br", "2a", 0.3643, 0.7061, 0.7539]], "relaxed_in": "r²SCAN+rVV10", "starting_structure": "a measured one from the Crystallography Open Database"}, "ground_state": {"method": "r²SCAN+rVV10", "program": "our DFT code", "energy_above_hull_meV_per_atom": 239, "magnetic_order": "none"}, "notes_on_the_results": {"notes": ["The basins leave out 4% of the cell, where the density is under 0.001 electrons per bohr³.", "The remaining notes are on the crystal's structure and ground state.", "Its volume ends 6% smaller than in the measured structure from which it began. The calculation leaves out thermal and zero-point expansion."]}, "run_times": {"this_property": ["Our DFT code, r²SCAN+rVV10 single point with Bader charges (80 atoms, 54 k-points): 50 s on 16 vCPUs (AMD EPYC)."]}}